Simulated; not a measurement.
{"formula": "TbPO4", "space_group": "I4_1/amd", "property": "the optical frequencies, with the atoms that move in each", "method": {"name": "lattice dynamics at Γ, starting from the crystal as relaxed in r²SCANh", "program": "our DFT code", "run_in": "r²SCANh", "as_run": ["Our DFT code calculated the vibrations at Γ by perturbation theory in r²SCANh, for the relaxed crystal."], "in_general": "The harmonic frequencies at the zone centre of the primitive cell are calculated in the ground state's own method and magnetic order, for a metal or an insulator. They leave out the longitudinal shift, anharmonicity and the rest of the zone, so they can't show that a crystal is stable. Against 15 or more crystals' measurements, r²SCAN's and HSE06's highest frequency was typically 2 or 3% off, more if soft. Our DFT code gives the force constants, or VASP the forces on displaced atoms, from which our own scripts take them. The scripts impose the crystal's symmetry and the acoustic sum rule, and find the modes.", "caveats": ["Our PAW files hold the 4f electrons of Tb in the core, as those of a trivalent ion, so its 4f moments and levels are left out unless a method treats that shell by name."]}, "notes": ["Our DFT code calculated the vibrations at Γ by perturbation theory in r²SCANh, for the relaxed crystal."], "structure": {"origin_choice": 2, "cell": {"a": 6.912, "c": 6.033}, "sites": [["Tb", "4a", 0, 0.75, 0.125], ["P", "4b", 0, 0.25, 0.375], ["O", "16h", 0, 0.0759, 0.2166]], "relaxed_in": "r²SCANh", "starting_structure": "a measured one from the Crystallography Open Database"}, "values": {"lowest_optical_vibration_at_Γ_in_cm⁻¹": 117, "highest_vibration_at_Γ_without_the_longitudinal_shift_in_cm⁻¹": 1073}, "notes_on_the_results": {"notes": ["Optical vibrations at Γ in cm⁻¹, each with the element that has the largest share of its kinetic energy: 117 (100% O), 134 (×2, 69% Tb), 146 (92% Tb), 187 (×2, 68% O), 201 (×2, 49% O), 230 (100% O), 275 (54% O), 298 (×2, 75% O), 303 (65% O), 333 (100% O), 336 (×2, 96% O), 418 (100% O), 491 (100% O), 523 (×2, 72% O), 561 (100% O), 581 (×2, 78% O), 635 (66% O), 658 (71% O), 997 (100% O), 1004 (×2, 59% O), 1011 (100% O), 1032 (×2, 59% O), 1072 (60% O), 1073 (55% O). In a polar crystal these are the transverse frequencies.", "Each element's frequency in cm⁻¹, if one of its atoms moved in every primitive cell, all in step, with the other atoms held, as a root mean square over sites and directions: Tb 159, P 745 and O 603. The root mean square of all the frequencies at Γ, with the three acoustic ones as zero, is 582 cm⁻¹."]}, "run_times": {"this_calculation": ["Our DFT code, r²SCANh DFPT Γ-point phonons with their ground state (12 atoms, 4×4×4 k-mesh): 9.0 min on 16 vCPUs (AMD EPYC)."]}}